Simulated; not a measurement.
{"formula": "CaSc3Fe", "space_group": "Pm-3m", "property": "relaxed structure and formation energy", "method": {"name": "r²SCAN", "program": "dft", "known_error": "On magnetic metals in our tests, it missed measured formation enthalpies by 0.08 eV per atom and volumes by 2% on average. Its competing phases and elements may have used any of our builds. Put on one zero, their energies agreed within 0.13 meV per atom in nine of ten, but about one magnetic run in fifty ended in another state."}, "notes": ["A learned potential took the relaxation's first steps, and DFT finished it. No distortion of lower symmetry was looked for, except any that an order of spins or orbitals brings, so the crystal may be unstable against one.", "The hull is built from a list of measured and predicted phases of these elements, in the same method. Most of those were relaxed by a learned potential and then loosely by DFT, which in a few left the potential's cell as it was.", "In our tests the cohesive energies of 22 transition metals missed by 0.4 eV per atom on average, and a compound carries its elements' errors in proportion.", "The states at the Fermi level are averaged over about 0.1 eV.", "Our list of phases has no other structure of this formula, so none was compared.", "r²SCAN puts the magnetic metals Cr, Fe and Co too low in energy beside many of their compounds, so one that has been made can seem unstable, most of all where that element is among its competing phases. In our tests, the formation energies of CoSb, Co₂P, Zr₂Co, HfCo₂, FeGe, FeSi and Cr₃Si lay about 0.1 to 0.2 eV per atom above measured ones, but those of Pt's alloys with Cr or Fe (CrPt₃, FePt, FePt₃ and Fe₃Pt) lay about as far below.", "r²SCAN can give a metal moments that are too large, or that the real one lacks, and can choose the wrong order."], "values": {"formation_energy_eV_per_atom": 0.13, "energy_above_hull_meV_per_atom": 179, "cohesive_energy_eV_per_atom": 3.64, "band_gap_eV": 0.0, "states_at_fermi_level_per_eV_per_atom": 0.74, "unenhanced_sommerfeld_coefficient_mJ_per_K2_per_mol_of_atoms": 1.74, "density_g_per_cm3": 3.06, "volume_Å3_per_atom": 25.01, "magnetic_order": "ferrimagnetic", "kind_of_order_is_decided_in_this_method": true, "net_moment_μB_per_formula_unit": 0.14, "dimensions_of_bonding": 3, "is_polar": false, "nearest_neighbours_Å": {"Sc–Fe": 2.5, "Ca–Sc": 3.54}, "neighbours": {"Ca": "12 Sc at 3.54 Å [cuboctahedron]", "Sc": "2 Fe at 2.50 Å (180° apart), 4 Ca at 3.54 Å and 8 Sc at 3.54 Å", "Fe": "6 Sc at 2.50 Å [octahedron]"}, "lowest_mixture_of_other_formulas": [{"formula": "Sc", "share_of_atoms": 0.5}, {"formula": "ScFe2", "space_group": "Fd-3m", "share_of_atoms": 0.3, "formation_energy_eV_per_atom": -0.164, "structure_is_from": "the Materials Project"}, {"formula": "Ca", "share_of_atoms": 0.2}], "energy_above_that_mixture_meV_per_atom": 179}, "structure": {"cell": {"a": 5.001}, "sites": [["Ca", "1a", 0, 0, 0], ["Sc", "3c", 0, 0.5, 0.5], ["Fe", "1b", 0.5, 0.5, 0.5]], "relaxed_in": "r²SCAN", "before_relaxation": {"source": "a calculated one from the Alexandria database", "space_group": "Pm-3m", "cell": {"a": 4.974}, "sites": [["Ca", "1a", 0, 0, 0], ["Sc", "3c", 0, 0.5, 0.5], ["Fe", "1b", 0.5, 0.5, 0.5]]}}, "notes_on_the_results": {"notes": ["The formation energy is relative to fcc Ca, hcp Sc (ferromagnetic in r²SCAN, unlike the real metal; the moments lower that metal by about 40 meV per Sc atom) and ferromagnetic bcc Fe."]}, "run_times": {"relaxation_and_ground_state": ["The learned potential PET-OMat, first guess at the structure, which DFT may not use (5 atoms): 7 s on 4 vCPUs (Intel Xeon).", "r²SCAN single point, 13 runs: from 5 s (5 atoms, 256 k-points, light settings) to 45 s (10 atoms, 128 k-points, spin-polarised, light settings) on 4 vCPUs (Intel Xeon), summing to 5.4 min.", "r²SCAN single point, 2 runs (spin-polarised): 14 s (10 atoms, 384 k-points) and 2.3 min (20 atoms, 256 k-points) on 16 vCPUs.", "r²SCAN relaxation (5 atoms, 500 k-points, spin-polarised, 5 steps): 22 s on 4 vCPUs (Intel Xeon).", "r²SCAN relaxation (10 atoms, 144 k-points, spin-polarised, 4 steps): 13 s on 16 vCPUs (AMD EPYC).", "r²SCAN single point with band energies (5 atoms, 1,024 k-points, bands at 100 k-points, spin-polarised): 31 s on 4 vCPUs (Intel Xeon).", "Together these used 70 vCPU-minutes."]}}